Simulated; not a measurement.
{"formula": "ScTiZn2", "space_group": "P4/mmm", "property": "Bader charges", "method": {"name": "r²SCAN, with Bader's analysis of the density", "program": "our DFT code", "known_error": "In our tests on over 100 crystals, our DFT code's and VASP's mean charges of an element differed by 0.01 e in the median, and by about 0.3 e at most, in perchlorates, where our DFT code's match a calculation with all the electrons."}, "notes": ["A Bader charge is not an oxidation state: in a salt it's usually smaller, and in an alloy it also counts how the atoms share the space.", "Our own script averages the atoms' charges, and gives any maximum of the density on a bond between two like atoms of a non-metal or metalloid to those atoms.", "Electrons between the atoms, as in an electride, count as an atom's unless the density has a maximum there.", "The remaining notes are on the crystal's structure and ground state.", "r²SCAN can give a metal moments that are too large, or that the real one lacks, and can choose the wrong order."], "values": {"mean_charges_e": {"Sc": 1.43, "Ti": 1.02, "Zn": -1.22}, "mean_basin_volumes_Å3": {"Sc": 11.6, "Ti": 13.5, "Zn": 21.3}}, "structure": {"cell": {"a": 4.552, "c": 3.268}, "sites": [["Sc", "1a", 0, 0, 0], ["Ti", "1c", 0.5, 0.5, 0], ["Zn", "2e", 0, 0.5, 0.5]], "relaxed_in": "r²SCAN", "starting_structure": "a calculated one from the Alexandria database"}, "ground_state": {"method": "r²SCAN", "program": "our DFT code", "energy_above_hull_meV_per_atom": 32, "magnetic_order": "antiferromagnetic"}, "run_times": {"this_property": ["Our DFT code, r²SCAN single point with Bader charges (8 atoms, 648 k-points, spin-polarised): 52 s on 4 vCPUs (Intel Xeon)."]}}